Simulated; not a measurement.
{"formula": "C12H26Cl4N2O2Pt", "space_group": "P-1", "property": "refractive index and optical absorption", "method": {"name": "r²SCAN+rVV10 by independent particles, moved to HSE06's gap, without excitons, local fields, phonons or spin–orbit coupling", "program": "dft", "known_error": "In our tests on three crystals of molecules or rare-gas atoms the refractive index was 6 to 9% too high, partly because their relaxed cells are denser than the measured ones."}, "notes": ["If p, d or f levels of Pt form a band edge, spin–orbit coupling mixes them, which can brighten a weak or forbidden transition, though not one that parity forbids, and can shrink the spread between polarisations.", "If this gap lies between the filled and the empty d levels of Pt, excitations within that shell can absorb light far below it.", "The onsets rest on HSE06's gap, which is too narrow in such crystals, and leave out excitons, which lower a real edge and so take back much of that error, or reverse it. In our two tests, that gap lay 0.3 and 0.4 eV above the measured edge of absorption.", "Coordinates of k are in the reciprocal axes of the conventional cell.", "The remaining notes are on the crystal's structure and ground state.", "In a crystal of molecules, the gap in r²SCAN+rVV10 was typically 35 to 45% narrower than by G₀W₀ in our tests."], "caution": "The crystal's structure or ground state is in some doubt; see the notes after the results.", "values": {"refractive_index_at_long_wavelengths": 1.7, "electronic_permittivity": 2.87, "refractive_index_at_589_nm": 1.73, "refractive_index_at_589_nm_by_polarisation": {"at 31° from c": 1.69, "at 36° from a": 1.73, "at 40° from b": 1.77}, "birefringence_at_long_wavelengths": 0.062, "birefringence_at_589_nm": 0.078, "abbe_number": 27, "onset_of_direct_absorption_at_1_per_μm_eV": 3.83, "onset_above_band_gap_eV": 0.24, "onset_of_direct_absorption_at_10_per_μm_eV": 4.34, "direct_absorption_at_589_nm_per_μm": 0, "efficiency_of_an_ideal_solar_cell_0.5_μm_thick_by_direct_absorption_percent": 0.3}, "structure": {"cell": {"a": 6.228, "b": 8.05, "c": 10.455, "alpha": 91.18, "beta": 106.13, "gamma": 107.02}, "sites": [["N", "2i", 0.1661, 0.1004, 0.8652], ["H", "2i", 0.0508, 0.3382, 0.4538], ["H", "2i", 0.1525, 0.1675, 0.2872], ["H", "2i", 0.1318, 0.0594, 0.4303], ["H", "2i", 0.2132, 0.8337, 0.5657], ["H", "2i", 0.171, 0.7168, 0.7026], ["H", "2i", 0.196, 0.5555, 0.2902], ["H", "2i", 0.2537, 0.4334, 0.8014], ["H", "2i", 0.3014, 0.209, 0.9102], ["H", "2i", 0.3109, 0.4829, 0.6476], ["H", "2i", 0.2838, 0.7843, 0.3358], ["H", "2i", 0.4287, 0.6523, 0.439], ["H", "2i", 0.4331, 0.7242, 0.1548], ["H", "2i", 0.5315, 0.5725, 0.8008], ["Pt", "1a", 0, 0, 0], ["C", "2i", 0.0319, 0.1039, 0.3418], ["C", "2i", 0.0834, 0.7697, 0.6154], ["C", "2i", 0.1466, 0.0544, 0.7426], ["C", "2i", 0.3877, 0.4562, 0.7493], ["C", "2i", 0.3462, 0.6711, 0.3357], ["C", "2i", 0.4823, 0.304, 0.7451], ["O", "2i", 0.2879, 0.1459, 0.678], ["Cl", "2i", 0.011, 0.7168, 0.9563], ["Cl", "2i", 0.3765, 0.0677, 0.1492]], "relaxed_in": "r²SCAN+rVV10", "starting_structure": "a measured one from the Crystallography Open Database"}, "ground_state": {"method": "r²SCAN+rVV10", "program": "dft", "energy_above_hull_meV_per_atom": 141, "magnetic_order": "none"}, "notes_on_the_results": {"notes": ["Every transition is moved up by 1.12 eV, which makes the least direct gap 3.60 eV, as in HSE06. That is also its band gap, to within 0.02 eV.", "The transition across r²SCAN+rVV10's least direct gap, at the zone-boundary point k = (0.5, 0, −0.5), is forbidden or nearly so: its Kane energy 2|p|²/m is under 0.01 eV. The first transition at that point whose mean Kane energy is 1 eV or more lies 1.97 eV higher.", "Some polarisation reaches 1 per μm at 3.80 eV, and at 5.20 eV all of them do, a spread of 1.40 eV. The first polarisation lies at 8° from b and the last at 24° from c, 86° apart. In between, the strongest absorption falls back to 0.76 per μm, at 4.22 eV.", "Up to 11 eV, the mean ε₂, smoothed by 0.1 eV, has peaks of 1.2 at 4.5 eV, 2.2 at 5.8 eV, 2.8 at 6.8 eV and 1.3 at 8.1 eV.", "The remaining notes are on the crystal's structure and ground state.", "The crystal's relaxation moved far from the starting structure.", "Its volume ends 6% smaller than in the measured structure from which it began. The calculation leaves out thermal and zero-point expansion."]}, "run_times": {"this_property": ["HSE06 single point with band energies (47 atoms, 24 k-points, bands at 5 k-points): 26 s on 32 vCPUs (Intel Xeon).", "r²SCAN+rVV10 single point with independent-particle optics (47 atoms, 48 k-points, 24-point k-mesh for the optics, 191 bands, k·p interpolation between the k-points): 58 s on 16 vCPUs (Intel Xeon).", "r²SCAN+rVV10 single point with independent-particle optics (47 atoms, 48 k-points, 1 k-point for the optics, 67 empty bands): 43 s on 16 vCPUs (Intel Xeon).", "Together these used 41 vCPU-minutes."]}}